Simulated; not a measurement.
{"formula": "FeGa2Se3S", "space_group": "P1", "property": "effective masses", "method": {"name": "r²SCAN without spin–orbit coupling or phonons, as the bare bands' conductivity masses, averaged over each edge's carriers at 300 K", "program": "The DFT code and BoltzTraP2 26.3.1", "known_error": "We have no test on magnets or on bands as narrow as its holes', whose masses depend strongly on the functional, and whose real carriers often hop as small polarons."}, "notes": ["A carrier's mass is the harmonic mean over directions.", "The distance to the next band is the least at one k-point, among the states within 0.1 eV of the edge.", "The moments are held in their order, which a real crystal may have lost at 300 K. Another order, even of nearly the same energy, can halve or double a heavy mass.", "Values are capped at 50 mₑ. A heavier mass is only rough, and the interpolation's noise can make it far too light.", "The remaining notes are on the crystal's structure and ground state.", "r²SCAN can choose the wrong magnetic order, or give one to a crystal that really has none."], "caution": "Some of these results are doubtful; see the notes after them.", "structure": {"cell": {"a": 5.538, "b": 5.618, "c": 6.6, "alpha": 64.73, "beta": 65.36, "gamma": 89.3}, "sites": [["Fe", "1a", 0, 0, 0], ["Ga", "1a", 0.2419, 0.757, 0.5115], ["Ga", "1a", 0.4837, 0.5083, 0.0074], ["Se", "1a", 0.0977, 0.1363, 0.2717], ["Se", "1a", 0.6162, 0.61, 0.2717], ["Se", "1a", 0.8612, 0.3838, 0.7437], ["S", "1a", 0.3631, 0.8702, 0.7578]], "relaxed_in": "r²SCAN", "starting_structure": "a calculated one from the Open Quantum Materials Database"}, "values": {"electron_mass_mₑ": 2.7, "electron_masses_by_direction_mₑ": {"at 18° from [10−1]": 1.4, "at 7° from a": 2.9, "at 3° from the normal to the ac plane": 18}, "electron_density_of_states_mass_mₑ": 3.0, "effective_density_of_conduction_states_at_300_K_per_cm3": 1.3e+20, "distance_to_the_next_conduction_band_of_its_spin_eV": 0.45, "hole_mass_mₑ": 5.3, "hole_masses_by_direction_mₑ": {"at 2° from a": 1.9, "at 9° from b": 39, "at 9° from the normal to the ab plane": "over 50"}, "hole_density_of_states_mass_mₑ": 8.1, "effective_density_of_valence_states_at_300_K_per_cm3": 5.7e+20, "distance_to_the_next_valence_band_of_its_spin_eV": 0.76}, "ground_state": {"method": "r²SCAN", "program": "dft", "energy_above_hull_meV_per_atom": 20, "magnetic_order": "antiferromagnetic"}, "notes_on_the_results": {"notes": ["Holes: 1.92 mₑ at 2° from a, 38.6 at 9° from b and 63 at 9° from the normal to the ab plane, with a harmonic mean of 5.33. Their density-of-states mass, with all bands and valleys, is 8.07 mₑ. At the edge's own wavevector, the next band of its spin lies 1.00 eV lower. Among the states within 0.1 eV of the edge, that vertical distance falls to about 0.76 eV.", "The gap of these bands, 0.62 eV, is well under HSE06's, 2.64, but HSE06 can overstate the gaps of such compounds, so either may be the nearer.", "The magnetic cell is twice as large as the crystal's primitive cell. That folds the bands, so the next band can be the same one, brought from another wavevector.", "The remaining notes are on the crystal's structure and ground state.", "Without a U, the gap in r²SCAN of a compound with moments on an open d shell can be several times too narrow."]}, "run_times": {"this_property": ["r²SCAN single point with band energies, 5 runs (14 atoms, 140 k-points, spin-polarised): from 29 s (bands at 1 k-point) to 1.8 min (bands at 320 k-points) on 16 vCPUs (AMD EPYC), summing to 6.7 min.", "BoltzTraP2, band interpolation and Boltzmann transport (14 atoms, 6 bands, 351 irreducible k-points): 5 s on 4 vCPUs (AMD EPYC).", "Together these used 1.8 vCPU-hours."]}}